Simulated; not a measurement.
{"formula": "Y8C5", "space_group": "C2/m", "property": "relaxed structure and formation energy", "method": {"name": "r²SCAN", "program": "dft", "known_error": "On alloys and other crystals with few anions or none in our tests, it missed measured formation enthalpies by 0.05 eV per atom and volumes by 1.5% on average. Its competing phases and elements may have used any of our builds. Put on one zero, their energies agreed within 0.13 meV per atom in nine of ten, but about one magnetic run in fifty ended in another state."}, "notes": ["A learned potential took the relaxation's first steps, and DFT finished it. No distortion of lower symmetry was looked for, except any that an order of spins or orbitals brings, so the crystal may be unstable against one.", "In our tests the cohesive energies of 22 transition metals missed by 0.4 eV per atom on average, and a compound carries its elements' errors in proportion.", "The states at the Fermi level are averaged over about 0.1 eV.", "A label such as Y1 counts that element's sites, in the structure's order.", "The formation energy is relative to hcp Y (ferromagnetic in r²SCAN, unlike the real metal; the moments lower that metal by about 40 meV per Y atom) and graphite."], "structure": {"cell": {"a": 12.171, "b": 7.155, "c": 8.716, "beta": 134.23}, "sites": [["Y", "4i", 0.0193, 0, 0.3197], ["Y", "4i", 0.4702, 0, 0.6605], ["Y", "8j", 0.2175, 0.2384, 0.1631], ["C", "2a", 0, 0, 0], ["C", "4h", 0, 0.2553, 0.5], ["C", "4i", 0.2723, 0, 0.0065]], "relaxed_in": "r²SCAN", "before_relaxation": {"source": "a calculated one from the Alexandria database", "space_group": "C2/m", "cell": {"a": 12.171, "b": 7.172, "c": 8.649, "beta": 133.8}, "sites": [["Y", "4i", 0.0189, 0, 0.318], ["Y", "4i", 0.472, 0, 0.6647], ["Y", "8j", 0.2185, 0.2373, 0.1654], ["C", "2a", 0, 0, 0], ["C", "4h", 0, 0.2565, 0.5], ["C", "4i", 0.2694, 0, 0.0028]]}}, "values": {"formation_energy_eV_per_atom": -0.38, "cohesive_energy_eV_per_atom": 5.84, "band_gap_eV": 0.0, "states_at_fermi_level_per_eV_per_atom": 0.13, "unenhanced_sommerfeld_coefficient_mJ_per_K2_per_mol_of_atoms": 0.3, "density_g_per_cm3": 4.71, "volume_Å3_per_atom": 20.92, "magnetic_order": "antiferromagnetic", "kind_of_order_is_decided_in_this_method": true, "net_moment_μB_per_formula_unit": 0.0, "dimensions_of_bonding": 3, "is_polar": false, "nearest_neighbours_Å": {"Y–C": 2.36}, "neighbours": {"Y1": "4 C (2 at 2.53, 1 at 2.57 and 1 at 2.63 Å) and 7 Y at 3.44 to 3.58 Å", "Y2": "3 C (1 at 2.36 and 2 at 2.42 Å) and 9 Y at 3.35 to 3.65 Å", "Y3": "4 C at 2.44 to 2.59 Å and 9 Y at 3.40 to 3.74 Å", "C1": "6 Y (4 at 2.59 and 2 at 2.63 Å)", "C2": "6 Y (2 at 2.42, 2 at 2.52 and 2 at 2.53 Å)", "C3": "6 Y at 2.36 to 2.57 Å"}, "energy_above_hull_meV_per_atom": null}, "notes_on_the_results": {"notes": ["The energy above the hull has no value, since the competing phases weren't searched for spins that no one atom holds, which could lower them too. Nor were the elements, so the formation energy may be too low. The crystal's state without spin lies at least 56 meV per atom above the hull, by our list of measured and predicted phases in the same method, and perhaps much more.", "The spin density's absolute value adds up to 1.68 μB per formula unit, and the moments within atomic spheres, without their signs, to 0.10. Before it's relaxed, this state lies 4.9 meV per atom below the one without spin, and 4.9 on a finer k-mesh. DFT often gives a metal weak moments that the real one lacks, so this one's may not be real.", "The lowest ferrimagnetic state lies 3.4 meV per atom above this one, with the full k-points and before either is relaxed.", "It has no gap, as the valence and conduction bands overlap, by at least 0.24 eV."]}, "run_times": {"relaxation_and_ground_state": ["The learned potential PET-MAD, first guess at the structure, which DFT may not use (13 atoms): 12 s on 4 vCPUs (Intel Xeon).", "r²SCAN single point, 24 runs: from 8 s (13 atoms, 4×4×4 k-mesh, light settings) to 5.3 min (26 atoms, 180 k-points, spin-polarised) on 4 vCPUs, summing to 35 min.", "r²SCAN single point, 12 runs: from 11 s (13 atoms, 5×5×5 k-mesh, spin-polarised, light settings) to 2.7 min (26 atoms, 384 k-points, spin-polarised) on 16 vCPUs, summing to 6.7 min.", "r²SCAN relaxation, 2 runs: 14 s (13 atoms, 144 k-points, 7 steps) and 1.7 min (26 atoms, 72 k-points, spin-polarised, 5 steps) on 16 vCPUs.", "r²SCAN single point with band energies, 2 runs (26 atoms, 180 k-points, spin-polarised): 83 s (bands at 14 k-points) and 2.2 min (bands at 120 k-points) on 16 vCPUs (Intel Xeon).", "r²SCAN single point with band energies (26 atoms, 180 k-points, bands at 9 k-points, spin-polarised): 5.2 min on 4 vCPUs (Intel Xeon).", "Together these used 6.0 vCPU-hours."]}}